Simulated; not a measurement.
{"formula": "Cs3SrSn2Br9", "space_group": "P-3m1", "property": "spin–orbit splittings at the band edges", "method": {"name": "r²SCAN with spin–orbit coupling", "program": "dft", "known_error": "In our tests on 11 semiconductors with no atom heavier than tellurium, r²SCAN's split-off energies were typically 5% under the measured ones (in Carrier and Wei, arXiv:cond-mat/0403409), while its gaps are usually too narrow, and its spin splittings have had only one test against measurement (Sakano et al., arXiv:1205.3005)."}, "notes": ["The bands, and so the gap, were made self-consistent with spin–orbit coupling, with no atom moved.", "The crystal has an inversion, which with time reversal keeps every level twofold, so no band's spins are split.", "The remaining notes are on the crystal's structure and ground state.", "The gap of a halide in r²SCAN+rVV10 is typically 25 to 35% too narrow, by our tests.", "With spin–orbit coupling a gap in r²SCAN+rVV10 is usually too narrow, so it needn't be nearer the real one than the gap without."], "values": {"r²SCAN_gap_without_the_coupling_eV": 2.26, "r²SCAN_gap_with_the_coupling_eV": 2.09, "valence_top_at": "Γ", "conduction_bottom_at": "Γ", "valence_spin_splitting_meV": 0, "valence_spin_splitting_coefficient_α_eV_Å": 0, "conduction_split_off_energy_eV": 0.42, "conduction_spin_splitting_meV": 0, "conduction_spin_splitting_coefficient_α_eV_Å": 0}, "structure": {"cell": {"a": 8.253, "c": 10.11}, "sites": [["Cs", "1a", 0, 0, 0], ["Cs", "2d", "1/3", "2/3", 0.3311], ["Sr", "1b", 0, 0, 0.5], ["Sn", "2d", "1/3", "2/3", 0.8376], ["Br", "3e", 0.5, 0, 0], ["Br", "6i", 0.1686, 0.8314, 0.6692]], "relaxed_in": "r²SCAN+rVV10", "starting_structure": "a calculated one from the Alexandria database"}, "ground_state": {"method": "r²SCAN+rVV10", "program": "dft", "energy_above_hull_meV_per_atom": 34, "magnetic_order": "none"}, "notes_on_the_results": {"notes": ["Without the coupling, the conduction edge at Γ has three levels within 260 meV. With it, the second pair of levels there lies 404 meV higher than the first, and the third 550 meV higher. That fits one threefold level which the crystal field has split, with a split-off energy of 418 meV, though the levels' orbitals weren't examined.", "Without the coupling, the valence edge isn't a threefold level that lies clear of the other bands, so it gets no split-off energy."]}, "run_times": {"this_property": ["r²SCAN single point, 2 runs (15 atoms): 20 s (18 k-points) and 32 s (100 k-points) on 4 vCPUs (Intel Xeon).", "r²SCAN single point with band energies (15 atoms, 18 k-points, bands at 35 k-points): 12 s on 16 vCPUs (Intel Xeon).", "r²SCAN single point with band energies (15 atoms, 18 k-points, bands at 4 k-points): 21 s on 4 vCPUs (Intel Xeon).", "r²SCAN+SOC single point with band energies (15 atoms, 18 k-points, with a search for the band edges over many further k-points): 18 s on 16 vCPUs (Intel Xeon).", "Together these used 13 vCPU-minutes."]}}